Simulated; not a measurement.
{"formula": "SrSnB12", "space_group": "Fm-3m", "property": "Mössbauer parameters", "of": {"nucleus": "119Sn"}, "method": {"name": "r²SCAN", "program": "dft", "known_error": "In our tests its isomer shifts missed 27 measured ones by 0.12 mm/s on average, and its splittings were typically a quarter off, and too large for tin(II)."}, "notes": ["The parameters are for atoms at rest. Velocities are for the γ ray of 23.87 keV.", "The isomer shift is against CaSnO₃ or SnO₂, from the density at the nucleus by a straight line that is fitted to the measured shifts of 27 sites. How well it ranks similar crystals hasn't been tested.", "The values leave out spin–orbit coupling."], "structure": {"cell": {"a": 8.382}, "sites": [["Sr", "4a", 0, 0, 0], ["Sn", "4b", 0.5, 0.5, 0.5], ["B", "48g", 0.1015, 0.25, 0.25]], "relaxed_in": "r²SCAN", "starting_structure": "a calculated one from the Alexandria database"}, "values": {"sites": {"Sn": {"isomer_shift_mm_per_s": 4.35, "quadrupole_splitting_mm_per_s": 0}}}, "ground_state": {"method": "r²SCAN", "program": "dft", "energy_above_hull_meV_per_atom": 102, "magnetic_order": "none"}, "notes_on_the_results": {"notes": ["By Löwdin's projections, Sn's valence shell holds 1.87 s and 0.93 p electrons. These counts move charge from anions to cations, so they compare only between sites with like neighbours, and to about 0.03 electron. In a few test crystals an s electron was worth about +3.6 mm/s of shift, and a p electron −0.4.", "The remaining notes are on the crystal's structure and ground state.", "At its size, the gap in r²SCAN is typically 20 to 40% too narrow, by our tests, and can be under half the real one."]}, "run_times": {"this_property": ["r²SCAN single point with electric field gradients (14 atoms, 7×7×7 k-mesh): 3 s on 4 vCPUs (AMD EPYC).", "r²SCAN single point (14 atoms, 7×7×7 k-mesh): 4 s on 4 vCPUs (Intel Xeon).", "Together these used 28 vCPU-seconds."]}}